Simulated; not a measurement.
{"formula": "(C6H4O2)(C6I2F4)", "space_group": "P-1", "property": "relaxed structure and formation energy", "method": {"name": "r²SCAN+rVV10", "program": "dft", "known_error": "On molecular and organic crystals with hydrogen in our tests, none with a Hubbard U, it put 14 formation energies 0.1 eV per atom below their measured enthalpies, and made volumes 5% too small, on average. Its competing phases and elements may have used any of our builds. Put on one zero, their energies agreed within 0.13 meV per atom in nine of ten, but about one magnetic run in fifty ended in another state."}, "notes": ["The values with spin–orbit coupling rest on a further run, with no atom moved. All the others leave it out.", "The hull is built from a list of measured and predicted phases of these elements, in the same method. Most of those were relaxed by a learned potential and then loosely by DFT, which in a few left the potential's cell as it was.", "The cohesive energy is relative to free atoms, and not to free molecules.", "An organic compound can lie far above the hull and still keep, since its bonds change only over high barriers.", "A label such as C1 counts that element's sites, in the structure's order.", "The formation energy is relative to graphite, H₂ molecules, O₂ molecules, solid I₂ and F₂ molecules.", "Our list of phases has no other structure of this formula, so none was compared."], "caution": "Some of these results are doubtful; see the notes after them.", "values": {"formation_energy_eV_per_atom": -0.339, "energy_above_hull_meV_per_atom": 394, "cohesive_energy_eV_per_atom": 5.09, "band_gap_eV": 1.08, "gap_is_direct": false, "least_direct_gap_eV": 1.24, "density_g_per_cm3": 2.64, "volume_Å3_per_atom": 13.38, "magnetic_order": "none", "formation_energy_with_spin_orbit_eV_per_atom": -0.337, "band_gap_with_spin_orbit_eV": 1.04, "least_direct_gap_with_spin_orbit_eV": 1.18, "dimensions_of_bonding": 0, "is_polar": false, "nearest_neighbours_Å": {"C–H": 1.08, "C–O": 1.23, "C–C": 1.34, "C–F": 1.34, "C–I": 2.08}, "neighbours": {"C1 and C3": "1 F at 1.34 Å and 2 C at 1.38 to 1.39 Å", "C2": "1 O at 1.23 Å and 2 C at 1.47 Å", "C4 and C6": "1 H at 1.08 Å and 2 C at 1.34 to 1.47 Å (C–C–C 121°)", "C5": "2 C at 1.39 Å (118° apart) and 1 I at 2.08 Å", "H1 and H2": "1 C at 1.08 Å", "O": "1 C at 1.23 Å", "I": "1 C at 2.08 Å", "F1 and F2": "1 C at 1.34 Å"}, "lowest_mixture_of_other_formulas": [{"formula": "C", "share_of_atoms": 0.458}, {"formula": "HF", "space_group": "Cmc2_1", "share_of_atoms": 0.333, "formation_energy_eV_per_atom": -1.678, "structure_is_from": "our own calculations"}, {"formula": "CO2", "space_group": "Pa-3", "share_of_atoms": 0.125, "formation_energy_eV_per_atom": -1.384, "structure_is_from": "the Materials Project"}, {"formula": "I2", "share_of_atoms": 0.083}], "energy_above_that_mixture_meV_per_atom": 394}, "measured": ["Measured at an unlisted temperature: a = 5.778 Å, b = 6.354 Å, c = 10.013 Å, α = 102.30°, β = 93.86° and γ = 97.78° (Liu et al., Acta Crystallographica E, 2012; COD 2234581). The relaxed volume is 9.3% smaller. In the measured cell, the relaxed fractional coordinates put every atom but H within 0.24 Å of its measured place, and every H within 0.31 Å. A measured place of H is often rough, above all where it was found with X-rays, which hardly see H and put it too near the atom that it is bonded to.", "Measured: volume 14.75 Å³/atom (296 K, diffraction)."], "structure": {"cell": {"a": 5.763, "b": 5.997, "c": 9.65, "alpha": 101, "beta": 94.25, "gamma": 99.36}, "sites": [["C", "2i", 0.0672, 0.2933, 0.4469], ["C", "2i", 0.0581, 0.835, 0.079], ["C", "2i", 0.1056, 0.6291, 0.6291], ["C", "2i", 0.1723, 0.2032, 0.007], ["C", "2i", 0.1767, 0.4217, 0.577], ["C", "2i", 0.2267, 0.0482, 0.0813], ["H", "2i", 0.2908, 0.3633, 0.0081], ["H", "2i", 0.3936, 0.0737, 0.1471], ["O", "2i", 0.1071, 0.6918, 0.1467], ["I", "2i", 0.4586, 0.3243, 0.6833], ["F", "2i", 0.131, 0.0938, 0.3905], ["F", "2i", 0.2042, 0.76, 0.7543]], "relaxed_in": "r²SCAN+rVV10", "before_relaxation": {"source": "a measured one from the Crystallography Open Database", "space_group": "P-1", "cell": {"a": 5.778, "b": 6.354, "c": 10.013, "alpha": 102.3, "beta": 93.86, "gamma": 97.78}, "sites": [["C", "2i", 0.0661, 0.3019, 0.4506], ["C", "2i", 0.0734, 0.8493, 0.0745], ["C", "2i", 0.107, 0.6274, 0.6214], ["C", "2i", 0.156, 0.1971, 0.0092], ["C", "2i", 0.1776, 0.4268, 0.574], ["C", "2i", 0.2237, 0.0585, 0.0761], ["H", "2i", 0.2536, 0.3281, 0.0141], ["H", "2i", 0.3704, 0.0914, 0.1263], ["O", "2i", 0.1309, 0.717, 0.1376], ["I", "2i", 0.4495, 0.3281, 0.6803], ["F", "2i", 0.1282, 0.1078, 0.3979], ["F", "2i", 0.2099, 0.7572, 0.7407]]}}, "notes_on_the_results": {"notes": ["DFT reaches this structure both by itself and after a learned potential has taken the relaxation's first steps. No distortion of lower symmetry was looked for, except any that an order of spins or orbitals brings, so the crystal may be unstable against one.", "Its volume ends 9% smaller than in the measured structure from which it began. The calculation leaves out thermal and zero-point expansion.", "The strongest bonds, judged by their lengths, form separate C₆I₂F₄ and C₆H₄O₂ groups, and the shortest contact between those is H–F at 2.41 Å. Between atoms other than H it is O–I at 2.91 Å.", "No moments survive from a start with parallel spins.", "The band gap is indirect, from Γ to the zone-boundary point k = (0, 0.5, 0). The least direct gap lies at the zone-boundary point k = (0, 0.5, 0). Here k is in the reciprocal axes of the conventional cell.", "In our tests on crystals of molecules, so narrow a gap in r²SCAN+rVV10 was typically 25 to 40% narrower than HSE06's, which may itself be too narrow."]}, "run_times": {"relaxation_and_ground_state": ["The learned potential PET-MAD, first guess at the structure, which DFT may not use (24 atoms): 13 s on 4 vCPUs (Intel Xeon).", "r²SCAN+rVV10 single point, 2 runs (24 atoms, 32 k-points, spin-polarised): 9 to 10 s each on 16 vCPUs (AMD EPYC).", "r²SCAN+rVV10 single point (24 atoms, 24 k-points): 10 s on 4 vCPUs (AMD EPYC).", "r²SCAN+rVV10 relaxation, 5 runs (24 atoms): from 8 s (36 k-points, 2 steps) to 20 s (32 k-points, 12 steps) on 16 vCPUs (AMD EPYC), summing to 77 s.", "r²SCAN+rVV10 single point with band energies, 2 runs (24 atoms, 36 k-points): 9 s (bands at 29 k-points) and 12 s (bands at 115 k-points) on 16 vCPUs (AMD EPYC).", "r²SCAN+rVV10+SOC single point with band energies (24 atoms, 24 k-points, bands at 13 k-points): 15 s on 16 vCPUs (AMD EPYC).", "Together these used 37 vCPU-minutes."]}}